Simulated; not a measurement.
{"formula": "Ba4Nb3O10", "space_group": "I4/mmm", "property": "plasma frequency and Fermi velocity", "method": {"name": "r²SCAN", "program": "The DFT code and BoltzTraP2 26.3.1", "known_error": "In our tests on 28 metals, its plasma frequencies missed the measured ones by 13% in the median and were mostly too high, most of all in the magnets Fe and FeSn, at 1.7 and 2.6 times the measured."}, "notes": ["BoltzTraP2 interpolated the bands from 218 irreducible k-points. The sums over the Fermi surface are at 300 K, without spin–orbit coupling. The plasma frequency is Drude's, unscreened. All electrons are taken to have one mean free path λ, which isn't calculated. Correlations that make electrons heavier are left out."], "structure": {"cell": {"a": 4.107, "c": 29.717}, "sites": [["Ba", "4e", 0, 0, 0.2972], ["Ba", "4e", 0, 0, 0.432], ["Nb", "2a", 0, 0, 0], ["Nb", "4e", 0, 0, 0.1379], ["O", "4c", 0, 0.5, 0], ["O", "4e", 0, 0, 0.0696], ["O", "4e", 0, 0, 0.2067], ["O", "8g", 0, 0.5, 0.138]], "relaxed_in": "r²SCAN", "starting_structure": "a calculated one from the Alexandria database"}, "values": {"plasma_frequency_eV": 3.42, "rms_fermi_velocity_1e5_m_per_s": 5.05, "resistivity_times_mean_free_path_1e-16_ohm_m2": 22.6, "lowest_plasma_frequency_eV": 1.5, "highest_plasma_frequency_eV": 4.05, "resistivity_times_mean_free_path_along_best_axis_1e-16_ohm_m2": 17.1, "resistivity_times_mean_free_path_along_worst_axis_1e-16_ohm_m2": 63.3}, "ground_state": {"method": "r²SCAN", "program": "dft", "energy_above_hull_meV_per_atom": 0, "magnetic_order": "none"}, "notes_on_the_results": {"notes": ["The plasma frequency is 4.05 eV in the ab plane and 1.50 along c, with a root mean square of 3.42.", "The resistivity times λ is 17.1 × 10⁻¹⁶ Ω m² in the ab plane and 63.3 along c, with a harmonic mean of 22.6."]}, "run_times": {"this_property": ["r²SCAN single point with band energies, 5 runs (17 atoms, 200 k-points): from 8 s (bands at 40 k-points) to 22 s (bands at 320 k-points) on 16 vCPUs (AMD EPYC), summing to 81 s.", "BoltzTraP2, band interpolation and Boltzmann transport, 3 runs (17 atoms, 7 bands): from 4 s (40 irreducible k-points) to 5 s (218 irreducible k-points) on 4 vCPUs (AMD EPYC), summing to 13 s.", "Together these used 22 vCPU-minutes."]}}